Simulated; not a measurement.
{"material": "amorphous Al₀.₈B₀.₂O₁.₅ on AlGaAs₂", "family": "amorphous insulators on silicon, germanium and other cubic channels", "design": {"channel": "AlGaAs2", "host": "Al", "guest": "B", "share": 0.2, "nitrogen": 0}, "what": "one periodic stack of amorphous Al₀.₈B₀.₂O₁.₅ and AlGaAs₂(001), with two interfaces", "formula": "Al75Ga24As40B13O108", "method": "A stack is periodic, with two abrupt interfaces on AlGaAs₂(001), and has no native oxide, interlayer, hydrogen or fixed charge. Both of the channel's faces end in Al and Ga. The insulator has just enough extra anions to take the electrons of the faces' cut bonds. The channel is an unstrained, ordered cell of eight atoms, and not a random alloy. The insulator was melted and quenched between the faces by the learned potential PET-MAD, with every mass set to 25 u, under restraints that keep the channel whole, its back bonds free of anions, the anions apart and the film unpolarised. Then r²SCAN relaxed it for up to about eight steps at one k-point, with the channel's inner planes held, and lined up the two sides by the potentials at their atoms. The insulator's edges are medians over 6 cells of the glass alone, which PET-MAD quenched and r²SCAN relaxed. They are from PBE0 with 1/ε∞ of exact exchange, in one snapshot of PET-MAD's zero-point and 300 K vibrations. The channel's edges are HSE06's at r²SCAN's lattice, with the valence edge raised as spin–orbit coupling raises r²SCAN's. The code is our DFT code, but for the channel's lattice and spin–orbit shift and the glass's ε∞, which are VASP's.", "check_against_measurements": {"summary": "This method failed its check, against internal photoemission from one group on 12 channels and photoemission from seven groups on silicon. Between channels, a change in the insulator's conduction edge over the channel's valence edge was 0.68 eV off (root mean square), where 0.5 was allowed and predicting no change gives 0.70. A change of insulator was 0.69 eV off for electrons, against 0.64, and 0.87 for holes, against 0.92. Without silica, both were about twice as far off as predicting no change. Against internal photoemission, the conduction edges of insulators other than silica lay 0.5 eV too low on silicon, on average, and 0.5 eV too high on germanium. Barriers for holes were 0.7 eV too high on average, and Al₂O₃'s and HfO₂'s on silicon 0.9 to 2.3 eV too high. Nine of the alloy channels weren't compared, SiGe among them. The channel's gap, which the barrier for electrons subtracts, is unchecked, as are the density, the permittivity and the bonds.", "properties": {}}, "caveats": ["The potential feels no long-range field, and it sets where the ions near the interface end up, and so the interface's dipole. Melting eight pairs again in r²SCAN moved their mean barriers by up to 0.7 eV, and the standard errors leave that out.", "A stack has a gap if r²SCAN gives it over 0.3 eV at its one k-point. The others are averaged in, and the mean is unsound if they are the majority.", "By our own rule, a cell is partly crystallised if its cations' strongest Bragg peak is over half a perfect crystal's. Glassy ones have 0.15 to 0.4 of it, and some lie between.", "The hybrid's gaps of these glasses can miss those of real films by about 2 eV either way. Silica's is 9.9 eV against a measured 8.9 (Afanas'ev and Stesmans, 2000)."], "this_stack": {"electron_barrier_ev": 2.266, "hole_barrier_ev": 3.681, "r2scan_gap_at_one_k_point_ev": 2.151}, "mean_of_all_stacks": {"electron_barrier_ev": 1.812, "hole_barrier_ev": 4.135, "percent_with_a_gap": 100.0}, "partly_crystallised": false, "strongest_bragg_peak_of_the_cations": 0.15, "mean_atom_of_the_channel_faces": {"bonds_to_insulator_anions": 1.938, "bonds_to_insulator_cations": 0.125, "bonds_along_the_face": 0.0, "share_with_under_four_bonds": 0.062}, "largest_force_left_ev_angstrom": 0.1, "quench_ps": 14.1, "structure_from_learned_potential": {"lattice_angstrom": [[11.347, 0.0, 0.0], [0.0, 11.347, 0.0], [0.0, 0.0, 33.614]], "sites_fractional": [["Al", 0.024, 0.023, 0.4267], ["Ga", 0.2304, 0.247, 0.4227], ["Al", 0.0145, 0.5502, 0.4268], ["Ga", 0.2254, 0.7597, 0.4253], ["Al", 0.5207, 0.0299, 0.4231], ["Ga", 0.7385, 0.2461, 0.417], ["Al", 0.5104, 0.5349, 0.4179], ["Ga", 0.7328, 0.7391, 0.4106], ["As", 0.1176, 0.3921, 0.3844], ["As", 0.3723, 0.1319, 0.3823], ["As", 0.1231, 0.889, 0.379], ["As", 0.358, 0.6334, 0.3803], ["As", 0.6184, 0.3843, 0.3787], ["As", 0.8823, 0.1282, 0.3812], ["As", 0.6191, 0.8887, 0.3782], ["As", 0.8751, 0.6215, 0.376], ["Al", 0.0012, 0.2562, 0.3392], ["Ga", 0.2535, 0.0028, 0.3378], ["Al", 0.0031, 0.7557, 0.3375], ["Ga", 0.2496, 0.5005, 0.338], ["Al", 0.4984, 0.2532, 0.3381], ["Ga", 0.7565, 0.0059, 0.3378], ["Al", 0.4938, 0.7514, 0.3386], ["Ga", 0.7474, 0.4963, 0.3358], ["As", 0.1246, 0.125, 0.2954], ["As", 0.3754, 0.375, 0.2954], ["As", 0.1246, 0.625, 0.2954], ["As", 0.3754, 0.875, 0.2954], ["As", 0.6246, 0.125, 0.2954], ["As", 0.8754, 0.375, 0.2954], ["As", 0.6246, 0.625, 0.2954], ["As", 0.8754, 0.875, 0.2954], ["Al", 0.0, 0.0, 0.2532], ["Ga", 0.25, 0.25, 0.2532], ["Al", 0.0, 0.5, 0.2532], ["Ga", 0.25, 0.75, 0.2532], ["Al", 0.5, 0.0, 0.2532], ["Ga", 0.75, 0.25, 0.2532], ["Al", 0.5, 0.5, 0.2532], ["Ga", 0.75, 0.75, 0.2532], ["As", 0.1246, 0.375, 0.211], ["As", 0.3754, 0.125, 0.211], ["As", 0.1246, 0.875, 0.211], ["As", 0.3754, 0.625, 0.211], ["As", 0.6246, 0.375, 0.211], ["As", 0.8754, 0.125, 0.211], ["As", 0.6246, 0.875, 0.211], ["As", 0.8754, 0.625, 0.211], ["Al", 0.0, 0.25, 0.1688], ["Ga", 0.25, 0.0, 0.1688], ["Al", 0.0, 0.75, 0.1688], ["Ga", 0.25, 0.5, 0.1688], ["Al", 0.5, 0.25, 0.1688], ["Ga", 0.75, 0.0, 0.1688], ["Al", 0.5, 0.75, 0.1688], ["Ga", 0.75, 0.5, 0.1688], ["As", 0.1246, 0.125, 0.1266], ["As", 0.3754, 0.375, 0.1266], ["As", 0.1246, 0.625, 0.1266], ["As", 0.3754, 0.875, 0.1266], ["As", 0.6246, 0.125, 0.1266], ["As", 0.8754, 0.375, 0.1266], ["As", 0.6246, 0.625, 0.1266], ["As", 0.8754, 0.875, 0.1266], ["Al", 0.0105, 0.9916, 0.0855], ["Ga", 0.2543, 0.2469, 0.0824], ["Al", 0.0081, 0.4916, 0.0843], ["Ga", 0.2539, 0.7475, 0.0838], ["Al", 0.5047, 0.0002, 0.0826], ["Ga", 0.7544, 0.246, 0.0846], ["Al", 0.5023, 0.4968, 0.0843], ["Ga", 0.7507, 0.754, 0.0849], ["As", 0.1269, 0.3699, 0.0388], ["As", 0.3904, 0.1307, 0.04], ["As", 0.1358, 0.8728, 0.0403], ["As", 0.3863, 0.6303, 0.0415], ["As", 0.6252, 0.3641, 0.0418], ["As", 0.8984, 0.1294, 0.0463], ["As", 0.639, 0.8837, 0.0392], ["As", 0.8863, 0.6267, 0.0452], ["Al", 0.0385, 0.211, 0.9956], ["Ga", 0.255, 0.0174, 0.9993], ["Al", 0.9882, 0.7653, 0.0016], ["Ga", 0.2835, 0.476, 0.0042], ["Al", 0.4848, 0.2755, 0.9919], ["Ga", 0.8077, 0.9905, 0.0033], ["Al", 0.54, 0.7281, 0.0004], ["Ga", 0.7231, 0.5302, 0.015], ["Al", 0.1328, 0.1725, 0.4983], ["O", 0.7684, 0.6615, 0.7485], ["O", 0.0964, 0.5141, 0.6255], ["B", 0.469, 0.5278, 0.6391], ["O", 0.6159, 0.1011, 0.7414], ["Al", 0.0171, 0.9294, 0.7528], ["Al", 0.7547, 0.221, 0.8654], ["Al", 0.0372, 0.9187, 0.8447], ["Al", 0.6566, 0.1893, 0.7833], ["O", 0.3945, 0.5383, 0.6082], ["Al", 0.2758, 0.8832, 0.7042], ["O", 0.6775, 0.7441, 0.6475], ["O", 0.9383, 0.2458, 0.959], ["O", 0.2276, 0.6408, 0.7387], ["Al", 0.7738, 0.3435, 0.7241], ["Al", 0.642, 0.3927, 0.816], ["Al", 0.7316, 0.3968, 0.5738], ["O", 0.0155, 0.2742, 0.5077], ["O", 0.0544, 0.6963, 0.4421], ["O", 0.2466, 0.9272, 0.6542], ["O", 0.221, 0.5494, 0.9557], ["O", 0.7853, 0.7431, 0.4659], ["O", 0.8911, 0.0006, 0.8386], ["O", 0.6206, 0.1586, 0.8877], ["Al", 0.1628, 0.4967, 0.74], ["Al", 0.6121, 0.6981, 0.7494], ["Al", 0.6933, 0.4016, 0.6519], ["O", 0.8266, 0.7286, 0.5922], ["O", 0.537, 0.425, 0.6382], ["B", 0.4413, 0.9052, 0.9424], ["O", 0.5457, 0.7806, 0.5074], ["Al", 0.6935, 0.6559, 0.603], ["Al", 0.4532, 0.4182, 0.5828], ["B", 0.4464, 0.7856, 0.8082], ["Al", 0.238, 0.0251, 0.5593], ["O", 0.587, 0.6835, 0.5679], ["O", 0.7855, 0.757, 0.8259], ["O", 0.9934, 0.8449, 0.7992], ["Al", 0.8872, 0.9125, 0.9273], ["O", 0.2642, 0.3114, 0.4749], ["O", 0.3788, 0.4339, 0.8004], ["O", 0.1234, 0.7456, 0.6709], ["O", 0.7032, 0.0933, 0.5198], ["O", 0.4057, 0.093, 0.8487], ["O", 0.8843, 0.9263, 0.5562], ["O", 0.3292, 0.8211, 0.4588], ["O", 0.9891, 0.0366, 0.7127], ["O", 0.1734, 0.4173, 0.7831], ["O", 0.2706, 0.2848, 0.8286], ["Al", 0.4124, 0.2501, 0.8439], ["O", 0.9718, 0.5003, 0.4749], ["Al", 0.3094, 0.4622, 0.4837], ["O", 0.0866, 0.0501, 0.5262], ["Al", 0.856, 0.7839, 0.7765], ["Al", 0.3078, 0.0092, 0.8169], ["Al", 0.9415, 0.7823, 0.4697], ["B", 0.8851, 0.167, 0.9349], ["B", 0.5439, 0.2349, 0.9112], ["O", 0.9032, 0.1599, 0.5772], ["O", 0.5038, 0.9072, 0.6425], ["B", 0.8864, 0.0844, 0.8087], ["Al", 0.3633, 0.6133, 0.7112], ["O", 0.0229, 0.5652, 0.7258], ["Al", 0.1075, 0.8757, 0.6341], ["O", 0.451, 0.4722, 0.4609], ["Al", 0.0975, 0.7221, 0.7235], ["O", 0.3613, 0.0192, 0.7067], ["O", 0.8887, 0.8581, 0.9778], ["B", 0.3546, 0.1075, 0.7359], ["O", 0.7343, 0.3659, 0.8546], ["B", 0.3383, 0.2112, 0.6122], ["O", 0.8488, 0.0536, 0.95], ["O", 0.1589, 0.872, 0.7371], ["Al", 0.4474, 0.5647, 0.796], ["O", 0.7859, 0.9195, 0.7634], ["Al", 0.6496, 0.6789, 0.8343], ["O", 0.5984, 0.5406, 0.8142], ["Al", 0.5453, 0.4225, 0.505], ["O", 0.56, 0.2251, 0.9509], ["Al", 0.0483, 0.6489, 0.6389], ["Al", 0.6256, 0.0115, 0.6411], ["O", 0.5032, 0.9383, 0.9077], ["O", 0.6313, 0.8878, 0.5624], ["O", 0.3846, 0.3797, 0.982], ["O", 0.1517, 0.2396, 0.7178], ["O", 0.8677, 0.1838, 0.896], ["O", 0.4021, 0.219, 0.7216], ["O", 0.6524, 0.5319, 0.5], ["Al", 0.8336, 0.7817, 0.6438], ["O", 0.6026, 0.6526, 0.4318], ["O", 0.7238, 0.0693, 0.6044], ["O", 0.3476, 0.9498, 0.959], ["O", 0.953, 0.7853, 0.7318], ["O", 0.9051, 0.6574, 0.6631], ["Al", 0.5478, 0.1926, 0.7012], ["O", 0.7817, 0.4726, 0.6939], ["O", 0.3296, 0.09, 0.6046], ["O", 0.1243, 0.1323, 0.4465], ["Al", 0.9929, 0.0332, 0.5657], ["O", 0.3863, 0.2768, 0.5813], ["O", 0.9768, 0.0916, 0.782], ["B", 0.8131, 0.1728, 0.6138], ["O", 0.6425, 0.9703, 0.8391], ["B", 0.0881, 0.4615, 0.5894], ["B", 0.1346, 0.6172, 0.9573], ["Al", 0.6461, 0.6725, 0.4824], ["Al", 0.6774, 0.9527, 0.7301], ["O", 0.1726, 0.9756, 0.8356], ["O", 0.3151, 0.0903, 0.7718], ["O", 0.5972, 0.8212, 0.7175], ["Al", 0.4096, 0.883, 0.4968], ["O", 0.264, 0.1574, 0.5287], ["O", 0.3792, 0.7705, 0.6985], ["O", 0.5197, 0.1157, 0.6572], ["O", 0.6265, 0.138, 0.4372], ["Al", 0.8723, 0.5953, 0.7109], ["O", 0.5965, 0.6989, 0.8806], ["Al", 0.7715, 0.8995, 0.85], ["O", 0.0794, 0.3408, 0.5882], ["Al", 0.608, 0.8125, 0.9118], ["Al", 0.3817, 0.0152, 0.6497], ["O", 0.588, 0.3957, 0.5569], ["O", 0.5701, 0.7613, 0.7963], ["B", 0.2685, 0.3794, 0.8041], ["O", 0.2857, 0.4562, 0.7056], ["Al", 0.5912, 0.1286, 0.4892], ["O", 0.7544, 0.2898, 0.6123], ["Al", 0.8873, 0.0254, 0.6739], ["O", 0.9574, 0.9268, 0.4581], ["O", 0.1131, 0.9862, 0.5949], ["O", 0.508, 0.8046, 0.9554], ["O", 0.7914, 0.3185, 0.4606], ["O", 0.7861, 0.1589, 0.8129], ["B", 0.586, 0.787, 0.548], ["O", 0.0473, 0.6854, 0.9609], ["O", 0.3861, 0.4283, 0.5296], ["O", 0.5493, 0.2568, 0.8145], ["O", 0.6928, 0.3391, 0.7684], ["Al", 0.97, 0.2898, 0.5585], ["O", 0.3102, 0.2573, 0.6475], ["O", 0.852, 0.3837, 0.5421], ["Al", 0.9444, 0.7796, 0.5638], ["O", 0.7512, 0.8726, 0.9041], ["O", 0.0773, 0.5245, 0.5547], ["O", 0.5083, 0.2574, 0.5004], ["O", 0.7324, 0.9824, 0.6805], ["O", 0.7313, 0.5084, 0.611], ["O", 0.4094, 0.8954, 0.8081], ["O", 0.6609, 0.2911, 0.6904], ["O", 0.4814, 0.6122, 0.6682], ["O", 0.9014, 0.2731, 0.7306], ["O", 0.4895, 0.0072, 0.4748], ["O", 0.6414, 0.6271, 0.9841], ["O", 0.987, 0.7222, 0.517], ["O", 0.0558, 0.7584, 0.5998], ["Al", 0.7373, 0.9965, 0.5563], ["Al", 0.0187, 0.1822, 0.7349], ["Al", 0.2756, 0.3006, 0.6963], ["O", 0.4624, 0.2961, 0.8912], ["Al", 0.8972, 0.3709, 0.4905], ["Al", 0.3683, 0.266, 0.5248], ["O", 0.1392, 0.1095, 0.9808], ["O", 0.9903, 0.8787, 0.8924], ["O", 0.9365, 0.901, 0.6466], ["O", 0.4875, 0.6001, 0.7455], ["Al", 0.5234, 0.7746, 0.6714], ["O", 0.2039, 0.5672, 0.4823], ["Al", 0.537, 0.0354, 0.8672], ["O", 0.3323, 0.9218, 0.5388], ["O", 0.8743, 0.1542, 0.6482], ["O", 0.3861, 0.6878, 0.8178], ["Al", 0.0717, 0.5851, 0.5083]]}, "structure_after_r2scan": {"lattice_angstrom": [[11.347, 0.0, 0.0], [0.0, 11.347, 0.0], [0.0, 0.0, 33.614]], "sites_fractional": [["Al", 0.0175, 0.0119, 0.4265], ["Ga", 0.2247, 0.2354, 0.4227], ["Al", 0.0109, 0.5394, 0.4276], ["Ga", 0.2169, 0.7499, 0.4251], ["Al", 0.5148, 0.0194, 0.4223], ["Ga", 0.732, 0.2371, 0.4172], ["Al", 0.5038, 0.5258, 0.4186], ["Ga", 0.7286, 0.7314, 0.4116], ["As", 0.1158, 0.385, 0.385], ["As", 0.3686, 0.1262, 0.3821], ["As", 0.1206, 0.8835, 0.3788], ["As", 0.3535, 0.6283, 0.3808], ["As", 0.6159, 0.3788, 0.3793], ["As", 0.8782, 0.1227, 0.3818], ["As", 0.6175, 0.881, 0.3783], ["As", 0.8726, 0.6164, 0.3768], ["Al", 0.9974, 0.2516, 0.3393], ["Ga", 0.25, 0.9991, 0.3374], ["Al", 0.9995, 0.752, 0.3377], ["Ga", 0.2467, 0.4968, 0.3378], ["Al", 0.4955, 0.2499, 0.3381], ["Ga", 0.7534, 0.002, 0.3377], ["Al", 0.4904, 0.7468, 0.3385], ["Ga", 0.7445, 0.4931, 0.336], ["As", 0.1246, 0.125, 0.2954], ["As", 0.3754, 0.375, 0.2954], ["As", 0.1246, 0.625, 0.2954], ["As", 0.3754, 0.875, 0.2954], ["As", 0.6246, 0.125, 0.2954], ["As", 0.8754, 0.375, 0.2954], ["As", 0.6246, 0.625, 0.2954], ["As", 0.8754, 0.875, 0.2954], ["Al", 0.0, 0.0, 0.2532], ["Ga", 0.25, 0.25, 0.2532], ["Al", 0.0, 0.5, 0.2532], ["Ga", 0.25, 0.75, 0.2532], ["Al", 0.5, 0.0, 0.2532], ["Ga", 0.75, 0.25, 0.2532], ["Al", 0.5, 0.5, 0.2532], ["Ga", 0.75, 0.75, 0.2532], ["As", 0.1246, 0.375, 0.211], ["As", 0.3754, 0.125, 0.211], ["As", 0.1246, 0.875, 0.211], ["As", 0.3754, 0.625, 0.211], ["As", 0.6246, 0.375, 0.211], ["As", 0.8754, 0.125, 0.211], ["As", 0.6246, 0.875, 0.211], ["As", 0.8754, 0.625, 0.211], ["Al", 0.0, 0.25, 0.1688], ["Ga", 0.25, 0.0, 0.1688], ["Al", 0.0, 0.75, 0.1688], ["Ga", 0.25, 0.5, 0.1688], ["Al", 0.5, 0.25, 0.1688], ["Ga", 0.75, 0.0, 0.1688], ["Al", 0.5, 0.75, 0.1688], ["Ga", 0.75, 0.5, 0.1688], ["As", 0.1246, 0.125, 0.1266], ["As", 0.3754, 0.375, 0.1266], ["As", 0.1246, 0.625, 0.1266], ["As", 0.3754, 0.875, 0.1266], ["As", 0.6246, 0.125, 0.1266], ["As", 0.8754, 0.375, 0.1266], ["As", 0.6246, 0.625, 0.1266], ["As", 0.8754, 0.875, 0.1266], ["Al", 0.0088, 0.9921, 0.0851], ["Ga", 0.2528, 0.2472, 0.0824], ["Al", 0.0076, 0.4918, 0.0841], ["Ga", 0.2523, 0.7479, 0.0841], ["Al", 0.5034, 0.0003, 0.0828], ["Ga", 0.754, 0.2457, 0.0848], ["Al", 0.5021, 0.4964, 0.084], ["Ga", 0.7507, 0.7531, 0.0851], ["As", 0.1228, 0.3673, 0.0383], ["As", 0.3867, 0.1288, 0.0401], ["As", 0.1316, 0.8703, 0.04], ["As", 0.3825, 0.6283, 0.0418], ["As", 0.624, 0.3613, 0.0413], ["As", 0.8938, 0.1275, 0.0455], ["As", 0.6364, 0.8815, 0.0396], ["As", 0.8842, 0.625, 0.0451], ["Al", 0.0325, 0.2078, 0.9949], ["Ga", 0.2494, 0.0149, 0.0], ["Al", 0.9836, 0.7625, 0.0012], ["Ga", 0.2807, 0.4736, 0.0046], ["Al", 0.4816, 0.2717, 0.9923], ["Ga", 0.8019, 0.9863, 0.0031], ["Al", 0.5374, 0.724, 0.0021], ["Ga", 0.723, 0.5267, 0.0142], ["Al", 0.1279, 0.1613, 0.498], ["O", 0.75, 0.6411, 0.7485], ["O", 0.0787, 0.4898, 0.6281], ["B", 0.4541, 0.5071, 0.6391], ["O", 0.5972, 0.0804, 0.7411], ["Al", 0.0006, 0.9089, 0.7536], ["Al", 0.7385, 0.2057, 0.8656], ["Al", 0.0191, 0.9024, 0.8447], ["Al", 0.6355, 0.1677, 0.7838], ["O", 0.3804, 0.5164, 0.6079], ["Al", 0.2586, 0.8623, 0.7043], ["O", 0.6618, 0.7231, 0.6474], ["O", 0.9304, 0.2357, 0.9579], ["O", 0.2106, 0.6201, 0.7392], ["Al", 0.7544, 0.3224, 0.7246], ["Al", 0.6189, 0.3727, 0.8158], ["Al", 0.7226, 0.3774, 0.5741], ["O", 0.0088, 0.2615, 0.5076], ["O", 0.0533, 0.6853, 0.442], ["O", 0.2299, 0.9062, 0.6543], ["O", 0.2185, 0.5463, 0.9559], ["O", 0.7812, 0.7298, 0.4671], ["O", 0.872, 0.9835, 0.8389], ["O", 0.6046, 0.1407, 0.8875], ["Al", 0.1451, 0.4763, 0.7396], ["Al", 0.594, 0.6786, 0.7495], ["Al", 0.6802, 0.3808, 0.6519], ["O", 0.812, 0.709, 0.5921], ["O", 0.5245, 0.4059, 0.638], ["B", 0.4327, 0.8967, 0.9432], ["O", 0.5394, 0.7656, 0.5076], ["Al", 0.6794, 0.6353, 0.603], ["Al", 0.444, 0.3983, 0.5825], ["B", 0.4253, 0.7664, 0.8067], ["Al", 0.2269, 0.0069, 0.5582], ["O", 0.5726, 0.6644, 0.5681], ["O", 0.7651, 0.7385, 0.8258], ["O", 0.9736, 0.8268, 0.7999], ["Al", 0.8727, 0.9025, 0.9268], ["O", 0.2569, 0.2956, 0.4757], ["O", 0.3566, 0.4161, 0.7989], ["O", 0.1073, 0.7246, 0.6717], ["O", 0.6945, 0.0721, 0.5196], ["O", 0.3863, 0.0709, 0.8481], ["O", 0.8732, 0.9062, 0.556], ["O", 0.3218, 0.8069, 0.4591], ["O", 0.9721, 0.0158, 0.7134], ["O", 0.1516, 0.3963, 0.7828], ["O", 0.2509, 0.2679, 0.8294], ["Al", 0.3911, 0.228, 0.8445], ["O", 0.9638, 0.4879, 0.4753], ["Al", 0.3021, 0.4472, 0.4845], ["O", 0.0775, 0.0413, 0.5269], ["Al", 0.8374, 0.7639, 0.7766], ["Al", 0.2892, 0.99, 0.8151], ["Al", 0.9383, 0.7686, 0.4702], ["B", 0.8752, 0.1581, 0.9341], ["B", 0.5285, 0.2178, 0.9115], ["O", 0.8921, 0.1394, 0.5775], ["O", 0.4876, 0.8859, 0.6423], ["B", 0.8681, 0.0675, 0.8089], ["Al", 0.3455, 0.5932, 0.7109], ["O", 0.0054, 0.5449, 0.7261], ["Al", 0.093, 0.8533, 0.6337], ["O", 0.4428, 0.4594, 0.461], ["Al", 0.0803, 0.7017, 0.7241], ["O", 0.3439, 0.9991, 0.7064], ["O", 0.8801, 0.8519, 0.9778], ["B", 0.3371, 0.0888, 0.735], ["O", 0.711, 0.3485, 0.8543], ["B", 0.326, 0.1927, 0.6118], ["O", 0.837, 0.0452, 0.9491], ["O", 0.1423, 0.8519, 0.7377], ["Al", 0.4272, 0.5456, 0.7958], ["O", 0.7673, 0.899, 0.7633], ["Al", 0.6293, 0.6602, 0.8347], ["O", 0.5767, 0.5215, 0.8149], ["Al", 0.5381, 0.4071, 0.5048], ["O", 0.5513, 0.2154, 0.9509], ["Al", 0.0321, 0.6267, 0.6401], ["Al", 0.6102, 0.9902, 0.6404], ["O", 0.4887, 0.9224, 0.9067], ["O", 0.6201, 0.8684, 0.5642], ["O", 0.3831, 0.3778, 0.9828], ["O", 0.1327, 0.2204, 0.7169], ["O", 0.8552, 0.1751, 0.8952], ["O", 0.3845, 0.1995, 0.7202], ["O", 0.6448, 0.517, 0.4997], ["Al", 0.8177, 0.7617, 0.6438], ["O", 0.598, 0.6428, 0.4319], ["O", 0.7106, 0.0499, 0.6044], ["O", 0.3419, 0.9453, 0.9601], ["O", 0.9363, 0.7646, 0.7328], ["O", 0.8881, 0.6375, 0.6635], ["Al", 0.5306, 0.172, 0.7004], ["O", 0.7656, 0.4513, 0.6944], ["O", 0.3133, 0.0714, 0.6049], ["O", 0.1186, 0.1207, 0.4464], ["Al", 0.9818, 0.0134, 0.5652], ["O", 0.3787, 0.2559, 0.5811], ["O", 0.9589, 0.074, 0.7825], ["B", 0.8006, 0.1523, 0.614], ["O", 0.6222, 0.9531, 0.8374], ["B", 0.0723, 0.4394, 0.5915], ["B", 0.1324, 0.6144, 0.9567], ["Al", 0.6414, 0.6585, 0.4824], ["Al", 0.6598, 0.9323, 0.7298], ["O", 0.1532, 0.9589, 0.8334], ["O", 0.2966, 0.0747, 0.771], ["O", 0.5798, 0.8008, 0.7173], ["Al", 0.4032, 0.8696, 0.4964], ["O", 0.2596, 0.1381, 0.5276], ["O", 0.3619, 0.7499, 0.6982], ["O", 0.504, 0.094, 0.6567], ["O", 0.6211, 0.1261, 0.4366], ["Al", 0.8549, 0.5748, 0.7111], ["O", 0.5797, 0.6852, 0.881], ["Al", 0.7511, 0.8828, 0.8488], ["O", 0.0682, 0.3186, 0.5888], ["Al", 0.5948, 0.7984, 0.9123], ["Al", 0.3656, 0.9936, 0.6492], ["O", 0.5795, 0.3791, 0.5569], ["O", 0.5504, 0.7414, 0.7962], ["B", 0.2479, 0.3597, 0.8037], ["O", 0.2672, 0.4364, 0.7053], ["Al", 0.5862, 0.1135, 0.4884], ["O", 0.7425, 0.2697, 0.6125], ["Al", 0.872, 0.0043, 0.6741], ["O", 0.9542, 0.913, 0.4581], ["O", 0.1011, 0.9594, 0.5934], ["O", 0.5016, 0.7988, 0.9571], ["O", 0.7813, 0.3041, 0.4623], ["O", 0.7676, 0.1414, 0.8129], ["B", 0.5746, 0.7689, 0.5485], ["O", 0.0458, 0.6828, 0.9609], ["O", 0.3792, 0.4099, 0.5298], ["O", 0.5272, 0.2361, 0.8145], ["O", 0.6708, 0.3181, 0.7684], ["Al", 0.9598, 0.2685, 0.5582], ["O", 0.2958, 0.2413, 0.6465], ["O", 0.8427, 0.3643, 0.5425], ["Al", 0.9318, 0.759, 0.5643], ["O", 0.7367, 0.8602, 0.9033], ["O", 0.0586, 0.5059, 0.5575], ["O", 0.5029, 0.2418, 0.4999], ["O", 0.716, 0.9613, 0.6803], ["O", 0.7199, 0.4885, 0.6114], ["O", 0.3876, 0.8756, 0.8039], ["O", 0.6441, 0.2704, 0.69], ["O", 0.465, 0.5917, 0.6682], ["O", 0.8811, 0.2507, 0.7313], ["O", 0.4833, 0.9933, 0.4738], ["O", 0.6402, 0.6263, 0.9847], ["O", 0.98, 0.7052, 0.5176], ["O", 0.0408, 0.7344, 0.6008], ["Al", 0.7263, 0.9766, 0.5565], ["Al", 0.0005, 0.1623, 0.7351], ["Al", 0.257, 0.2812, 0.6951], ["O", 0.4417, 0.2725, 0.8918], ["Al", 0.8895, 0.3578, 0.491], ["Al", 0.3623, 0.2477, 0.524], ["O", 0.1356, 0.1081, 0.9811], ["O", 0.9785, 0.867, 0.8932], ["O", 0.9213, 0.8803, 0.6467], ["O", 0.4694, 0.5807, 0.7455], ["Al", 0.507, 0.7537, 0.6711], ["O", 0.1945, 0.5493, 0.4859], ["Al", 0.5201, 0.0195, 0.8665], ["O", 0.3253, 0.9055, 0.5387], ["O", 0.8609, 0.1329, 0.6486], ["O", 0.3658, 0.669, 0.8175], ["Al", 0.0621, 0.5661, 0.511]]}, "definitions": "The barrier for holes is the channel's valence edge less the insulator's, and that for electrons is the insulator's conduction edge less the channel's. By our own rule, the glass's valence edge passes over one filled level for every 20 anions, which in oxides usually puts it 0.2 to 0.7 eV under the highest, and with nitrogen can put it further. Its conduction edge passes over up to as many empty levels that are spread over fewer than ten atoms.", "run_times": ["r²SCAN and HSE06 on the channel's crystal in our DFT code (8 atoms): 41 s on 16 vCPUs (AMD EPYC).", "melt, quench and vibrations of the glass with PET-MAD, 6 runs (125 atoms): 2,218 to 2,417 s each on 4 vCPUs (AMD EPYC).", "r²SCAN relaxation of the glass in our DFT code, 6 runs (125 atoms): 104 to 280 s each on 16 vCPUs (AMD EPYC).", "levels of the glass in our DFT code, once with HSE06 and twice with dielectric-dependent PBE0, 6 runs (125 atoms): 142 to 406 s each on 16 vCPUs (AMD EPYC, Intel Xeon).", "melt and quench of the insulator on the channel with PET-MAD, 10 runs (260 atoms): 678 to 2,804 s each on 16 vCPUs (AMD EPYC, Intel Xeon).", "r²SCAN relaxation of the stack in our DFT code, 10 runs (260 atoms): 197 to 382 s each on 16 vCPUs (AMD EPYC, Intel Xeon)."]}